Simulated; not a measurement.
{"formula": "Ir3In7", "space_group": "Im-3m", "property": "electric field gradients and quadrupole couplings", "method": {"name": "r²SCAN", "program": "dft", "known_error": "These runs use's own PAW data, which differ from the ground state's."}, "notes": ["The gradients are for atoms at rest. Vzz is the tensor's principal value of largest size. A coupling is the size of eQVzz/h, for the isotope's tabulated quadrupole moment Q (Stone, IAEA, INDC(NDS)-0833, 2021). A site's number counts its element's sites in the structure's order.", "Spin–orbit coupling is left out, which can move the gradients at and beside Ir and In. In our tests it moved some heavy elements' by next to nothing, and Bi's in Bi₂Se₃ by over half."], "caution": "Some of these results are doubtful; see the notes after them.", "values": {"sites": {"Ir": {"Vzz_1e21_V_per_m2": -13.8, "asymmetry": 0.0, "Vzz_axis": "along ⟨100⟩ (towards a neighbouring Ir)", "isotope": "191Ir", "quadrupole_coupling_size_MHz": 273, "highest_NQR_line_MHz": 136}, "In1": {"Vzz_1e21_V_per_m2": -29.7, "asymmetry": 0.0, "isotope": "115In", "quadrupole_coupling_size_MHz": 555, "highest_NQR_line_MHz": 92.4}, "In2": {"Vzz_1e21_V_per_m2": 14.4, "asymmetry": 0.0, "isotope": "115In", "quadrupole_coupling_size_MHz": 268, "highest_NQR_line_MHz": 44.7}}}, "structure": {"cell": {"a": 9.448}, "sites": [["Ir", "12e", 0.3477, 0, 0], ["In", "12d", 0.25, 0, 0.5], ["In", "16f", 0.1586, 0.1586, 0.1586]], "relaxed_in": "r²SCAN", "starting_structure": "a calculated one from the Alexandria database"}, "ground_state": {"method": "r²SCAN", "program": "dft", "energy_above_hull_meV_per_atom": 20, "magnetic_order": "none"}, "notes_on_the_results": {"notes": ["Among the atoms of Ir, Vzz lies along 3 different directions.", "By Löwdin's projections in the DFT code, Ir's d orbitals hold 8.24 electrons, and dxy + dx²−y² − (dxz + dyz)/2 − dz² is +0.07, with z along the axis of Vzz. These counts move charge from anions to cations, so they compare only between sites with like neighbours, and to about 0.03 electron. A positive imbalance makes Vzz more positive, but uneven p orbitals, which aren't counted, often outweigh it.", "The gradient at Ir is less sure than the known error says.", "At In1 and In2, a coarser mesh of k-points may change the gradient by up to a quarter, or by 0.04 × 10²¹ V/m² where it is small."]}, "run_times": {"this_property": ["r²SCAN single point with electric field gradients (20 atoms, 8×8×8 k-mesh): 71 s on 4 vCPUs (Intel Xeon).", "r²SCAN single point with electric field gradients on a coarser k-mesh as a check (20 atoms, 6×6×6 k-mesh): 34 s on 4 vCPUs (Intel Xeon).", "r²SCAN single point (20 atoms, 6×6×6 k-mesh): 34 s on 4 vCPUs (Intel Xeon).", "Together these used 9.3 vCPU-minutes."]}}